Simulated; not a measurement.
{"formula": "Sc2BiSe", "space_group": "R-3m", "property": "optical response and colour of a metal", "method": {"name": "r²SCAN", "program": "dft", "known_error": "In our tests on 21 metals, its reflectance near 633 nm missed the measured one by 4 percentage points in the median, but by 19 to 28 in copper, TiN and AuAl₂, and in an earlier test by 38 in VN."}, "notes": ["The spectrum is that of independent particles, without local fields or spin–orbit coupling. The free electrons' damping isn't calculated, but taken as 0.1 eV. The transitions between bands are smeared by 0.1 eV, and their lifetimes, which would smooth peaks and dips, are left out.", "A reflectance is a flat surface's at normal incidence, and the colour is that of its mirror reflection in daylight. They and ε are means over polarisations. The film is free-standing and has that mean ε, and the sunlight is AM1.5G. The sphere is far smaller than the wavelength, and a value for a range is a mean over photon energy. The dip is the lowest clear local minimum from 390 to 750 nm, and its place is only rough.", "The lowest plasmon is taken as the first energy at which ε₁ rises through zero with an ε₂ under 2, or under 5 if that zero is sharp. The strongest peak of energy loss can lie far higher. Over 8 eV ε₁ often grazes zero, so the plasmon can be many eV wide, and another zero could have counted. Its energy hasn't been tested against measurement."], "structure": {"cell": {"a": 4.028, "c": 20.115}, "sites": [["Sc", "6c", 0, 0, 0.242], ["Bi", "3a", 0, 0, 0], ["Se", "3b", 0, 0, 0.5]], "relaxed_in": "r²SCAN", "starting_structure": "a calculated one from the Alexandria database"}, "values": {"unscreened_plasma_energy_of_free_electrons_eV": 3.64, "least_unscreened_plasma_energy_over_polarisations_eV": 2.89, "polarisation_of_plasmon_and_onset": "across c", "lowest_plasmon_eV": 16.27, "interband_onset_eV": null, "reflectance_percent": {"450 nm": 42, "550 nm": 40, "633 nm": 38, "650 nm": 38}, "permittivity_at_633_nm": {"ε1": 6.1, "ε2": 11}, "dip_in_reflectance": {"wavelength_nm": 690, "reflectance_percent": 37}, "interband_ε2": {"0.5 eV": 16, "0.75 eV": 9.8, "1 eV": 19, "1.25 eV": 14, "1.5 eV": 12, "2 eV": 11, "3 eV": 11, "5 eV": 8.9}, "colour_CIELAB": {"L*": 69, "a*": -1, "b*": -3, "C*": 3}, "sunlight_absorbed_by_an_opaque_piece_percent": 56, "daylight_through_a_10_nm_film_percent": 35, "width_of_hyperbolic_range_eV": 0.09, "absorption_of_a_small_sphere_in_water_um2_per_um3": {"400 to 700 nm": 15, "700 to 1350 nm": 8.8}, "mean_interband_ε2_from_800_to_2500_nm": 14}, "ground_state": {"method": "r²SCAN", "program": "dft", "energy_above_hull_meV_per_atom": 53, "magnetic_order": "none"}, "notes_on_the_results": {"notes": ["The free electrons' plasma energy is 3.64 eV (4.0 across c and 2.9 along c). The plasmon is given for light polarised across c, where the crystal conducts best. That polarisation's ε₁ first rises through zero at 1.24 eV, but with an ε₂ of 12 that is too damped to count as a plasmon. The lowest zero that is sharp, or has little loss, is the plasmon at 16.27 eV.", "Up to 8 eV, the mean ε₂ of the transitions between bands has local peaks of 16 at 0.5 eV, 18 at 1.1 eV and 13 at 2.5 eV. For light polarised across c, the ε₂ of the transitions between bands is already over 1 at 0.3 eV, the lowest energy that is looked at, so no onset is given. A clear window, in which it stays under 1 just above the plasmon, is looked for only where the plasmon lies under 5 eV.", "At 633 nm, depending on the polarisation, it reflects 35% across c and 44% along c, a contrast of 9 points.", "The absorption of a small sphere of it in water has no strong, clear peak between 0.5 and 5 eV, but rises to 50 μm² per μm³ by 5 eV. The sphere's plasmon needs ε₁ near −3.5 and a small ε₂.", "From 0.65 eV to 0.74 eV the crystal is hyperbolic: ε₁ is negative for one polarisation and positive for another, and in both larger in size than ε₂. The loss matters least at 0.66 eV, where ε is −23 + 19i across c and 9.8 + 8.3i along c. Its lower end is set by the positive ε₁, and just beyond it ε is 8.3 + 8.4i along c. Its upper end is set by the negative ε₁, and just beyond it ε is −15 + 15i across c."]}, "run_times": {"this_property": ["r²SCAN single point with independent-particle optics (4 atoms, 784 k-points, 37 empty bands): 4.7 min on 4 vCPUs (AMD EPYC)."]}}